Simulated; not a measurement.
{"series": "Capture at the (+1/0) level of Cu_Ga in zinc-blende GaAs, alone and with a neighbouring defect", "what_changes": "the neighbour", "about": "These values are gathered from the members' own records, and the series may have further members that aren't given here. A pair of members is compared in the methods that have both. The methods disagree on it if two put it in opposite orders, each by more than any stated margin, and it's otherwise too close to tell if one is within that margin. Signs are counted likewise. A percentage is null where the mean size is within the margin. Agreement between methods doesn't show that they're right.", "quantities": [{"quantity": "the level above the valence band, in eV", "methods_and_checks": ["DFT, in supercells of 120 to 224 sites, with the screened hybrid HSE06, r²SCAN with 1/ε∞ of exact exchange (DD-r²SCAN), the middle-range hybrid HISS and plain r²SCAN. Each has its own band edges and its own curves, along the line between the two charges' minima. A small v is a vacancy. HSE06's levels passed their lab check, missing 55 measured ones, mostly in Si, Ge and GaN, by 0.13 eV on average (10% of the gap), while HISS's and r²SCAN's failed it. HSE06's differences within a host missed by 0.14 eV, nearly their own mean size, its only three in oxides were about 0.4 eV too shallow, and no gate oxide or silicon nitride was checked."], "members": [{"member": "Cu_Ga–v_As", "note": "0 is never the stable charge. Its own record has further notes.", "HSE06": 0.75, "DD-r²SCAN": 0.69, "HISS": 0.96, "r²SCAN": 0.46}, {"member": "As_Ga–Cu_Ga", "DD-r²SCAN": 0.14, "HISS": 0.13, "r²SCAN": 0.03}]}, {"quantity": "the mean of the two charges' relaxation energies, in eV", "methods_and_checks": ["DFT, in supercells of 120 to 224 sites, with the screened hybrid HSE06, r²SCAN with 1/ε∞ of exact exchange (DD-r²SCAN), the middle-range hybrid HISS and plain r²SCAN. Each has its own band edges and its own curves, along the line between the two charges' minima. A small v is a vacancy. These missed their lab check: 20 in HSE06, mostly in GaN, were too large by 0.17 eV on average (53% of their mean), as an offset and not a factor, though changes within a host were good to 28%."], "members": [{"member": "Cu_Ga–v_As", "note": "0 is never the stable charge. Its own record has further notes."}, {"member": "As_Ga–Cu_Ga"}]}, {"quantity": "the classical barrier to capturing an electron, in eV, where the level is in the gap and the curves give one under 2.5", "methods_and_checks": ["DFT, in supercells of 120 to 224 sites, with the screened hybrid HSE06, r²SCAN with 1/ε∞ of exact exchange (DD-r²SCAN), the middle-range hybrid HISS and plain r²SCAN. Each has its own band edges and its own curves, along the line between the two charges' minima. A small v is a vacancy. These missed their lab check: half of 16 in HSE06 were 0.12 to 2.3 eV where the measured activation energy is under 0.09, so a high one doesn't show that the real capture is slow."], "members": [{"member": "Cu_Ga–v_As", "note": "0 is never the stable charge. Its own record has further notes. HSE06's is not found, as the level stops moving.", "r²SCAN": 0.04}, {"member": "As_Ga–Cu_Ga", "note": "HSE06's is over 2.5. r²SCAN's rests on an extended curve."}]}, {"quantity": "the classical barrier to capturing a hole, in eV, where the level is in the gap and the curves give one under 2.5", "methods_and_checks": ["DFT, in supercells of 120 to 224 sites, with the screened hybrid HSE06, r²SCAN with 1/ε∞ of exact exchange (DD-r²SCAN), the middle-range hybrid HISS and plain r²SCAN. Each has its own band edges and its own curves, along the line between the two charges' minima. A small v is a vacancy. These missed their lab check: half of 16 in HSE06 were 0.12 to 2.3 eV where the measured activation energy is under 0.09, so a high one doesn't show that the real capture is slow."], "members": [{"member": "Cu_Ga–v_As", "note": "0 is never the stable charge. Its own record has further notes. HSE06's, DD-r²SCAN's and HISS's rest on an extended curve.", "HSE06": 0.02, "DD-r²SCAN": 0.02, "r²SCAN": 0.0}, {"member": "As_Ga–Cu_Ga", "note": "DD-r²SCAN's and HISS's rest on an extended curve.", "HSE06": 0.0, "DD-r²SCAN": 0.02, "HISS": 0.0, "r²SCAN": 0.0}]}]}